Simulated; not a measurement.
{"formula": "Cu3TaTe4", "space_group": "P-43m", "property": "phonon spectrum", "method": {"name": "harmonic phonons by finite displacements in r²SCAN+rVV10", "program": "The DFT code for the forces and phonopy 4.13 for the interpolation, with our own scripts for the force constants and sums", "known_error": "In our tests of r²SCAN on insulators without moments, the highest optical frequency at Γ, without any longitudinal shift, was typically 1.3% from the measured one (91 crystals) and the entropy at 298 K 1.2% (62), with nine in ten within about 6 and 4%, but one soft polar mode was 30% too low."}, "notes": ["The force constants are from frozen waves at 5 distinct wavevectors, on a superlattice that is at least 16 Å across.", "The LO–TO splitting is from Born charges and ε∞ found by perturbation theory with r²SCAN.", "The optical frequencies at Γ are without the shift of the longitudinal modes.", "The sums over the modes are given whether or not the crystal survives to each temperature, and leave out anharmonicity and thermal expansion.", "An instability between the calculated wavevectors could be missed, as could a weak one to a uniform strain.", "The Debye temperature is that of a Debye spectrum with the same mean frequency, and can lie far from the usual one, which rests on the sound waves.", "The dispersion's lines are in the reciprocal axes of the conventional cell, and run from Γ up to the wave that doubles the primitive cell. A point with * is interpolated, which is least sure for the lowest branches, and can make a real mode imaginary. At ζ = 0 the longitudinal modes have their shift for that direction.", "The values leave out spin–orbit coupling.", "The remaining notes are on the crystal's structure and ground state.", "r²SCAN+rVV10 puts Cu's and Ag's filled d levels too high, so such a compound's gap is typically 0.6 to 1.1 eV too narrow, and can close."], "structure": {"cell": {"a": 5.903}, "sites": [["Cu", "3c", 0, 0.5, 0.5], ["Ta", "1b", 0.5, 0.5, 0.5], ["Te", "4e", 0.2409, 0.2409, 0.2409]], "relaxed_in": "r²SCAN+rVV10", "starting_structure": "a calculated one from the Materials Project"}, "values": {"has_imaginary_modes": false, "highest_frequency_cm-1": 228, "optical_frequencies_at_gamma_cm-1": [64, 64, 64, 92, 92, 92, 135, 135, 139, 139, 139, 169, 169, 169, 172, 172, 172, 181, 226, 226, 226], "highest_longitudinal_frequency_at_gamma_cm-1": 228, "frequencies_at_zone_boundary_cm-1": {"X": [37, 37, 60, 60, 63, 75, 93, 93, 98, 110, 129, 137, 137, 157, 162, 169, 169, 171, 172, 172, 188, 225, 225, 226], "R": [38, 38, 38, 66, 66, 66, 76, 76, 123, 123, 123, 135, 157, 157, 157, 168, 168, 175, 175, 175, 196, 228, 228, 228], "M": [39, 57, 58, 58, 71, 71, 78, 100, 105, 112, 112, 139, 148, 158, 158, 168, 169, 172, 173, 173, 191, 224, 224, 228]}, "dispersion_cm-1": {"(ζ, 0, 0)": {"ζ = 0": [0, 0, 0, 64, 64, 64, 92, 92, 93, 135, 135, 139, 139, 139, 169, 169, 169, 172, 172, 172, 181, 226, 226, 228], "ζ = 1/8*": [13, 13, 22, 64, 64, 66, 92, 92, 94, 129, 134, 138, 138, 145, 169, 169, 169, 171, 172, 172, 183, 226, 226, 228], "ζ = 1/4*": [25, 25, 41, 63, 63, 69, 92, 92, 96, 120, 132, 138, 138, 151, 167, 169, 169, 170, 172, 172, 185, 226, 226, 227], "ζ = 3/8*": [33, 33, 56, 61, 61, 73, 93, 93, 98, 113, 130, 137, 137, 155, 163, 169, 169, 171, 172, 172, 187, 225, 225, 226], "ζ = 1/2": [37, 37, 60, 60, 63, 75, 93, 93, 98, 110, 129, 137, 137, 157, 162, 169, 169, 171, 172, 172, 188, 225, 225, 226]}, "(ζ, ζ, 0)": {"ζ = 0": [0, 0, 0, 64, 64, 64, 92, 92, 93, 135, 135, 139, 139, 139, 169, 169, 169, 172, 172, 172, 181, 226, 226, 228], "ζ = 1/8*": [18, 19, 30, 63, 64, 67, 92, 92, 95, 126, 130, 138, 142, 146, 169, 169, 169, 169, 172, 172, 184, 226, 226, 228], "ζ = 1/4*": [33, 36, 52, 60, 65, 70, 90, 94, 99, 117, 123, 138, 145, 152, 164, 169, 169, 170, 173, 173, 187, 225, 226, 227], "ζ = 3/8*": [41, 50, 56, 58, 68, 72, 84, 98, 103, 113, 116, 138, 147, 156, 160, 168, 169, 172, 173, 173, 190, 224, 225, 227], "ζ = 1/2": [39, 57, 58, 58, 71, 71, 78, 100, 105, 112, 112, 139, 148, 158, 158, 168, 169, 172, 173, 173, 191, 224, 224, 228]}, "(ζ, ζ, ζ)": {"ζ = 0": [0, 0, 0, 64, 64, 64, 92, 92, 93, 135, 135, 139, 139, 139, 169, 169, 169, 172, 172, 172, 181, 226, 226, 228], "ζ = 1/8*": [22, 22, 37, 62, 66, 66, 92, 92, 96, 126, 126, 138, 145, 145, 168, 169, 169, 169, 173, 173, 184, 226, 226, 228], "ζ = 1/4": [38, 38, 55, 61, 66, 66, 90, 90, 104, 119, 119, 137, 151, 151, 162, 169, 169, 171, 173, 173, 189, 225, 225, 228], "ζ = 3/8*": [43, 43, 44, 64, 64, 66, 81, 81, 116, 121, 121, 136, 155, 155, 158, 168, 168, 173, 174, 174, 194, 227, 227, 228], "ζ = 1/2": [38, 38, 38, 66, 66, 66, 76, 76, 123, 123, 123, 135, 157, 157, 157, 168, 168, 175, 175, 175, 196, 228, 228, 228]}}, "density_of_states": {"bin_width_cm-1": 20, "percent_of_modes": [0, 3, 11, 11, 9, 8, 8, 10, 23, 4, 0, 12]}, "mean_frequency_cm-1": 132, "mean_frequency_by_element_cm-1": {"Cu": 138, "Ta": 146, "Te": 124}, "debye_temperature_of_the_mean_frequency_K": 253, "widest_gap_cm-1": 28, "branch_groups": [{"branches": 20, "range_cm-1": [0, 175], "kinetic_energy_percent": {"Te": 49, "Cu": 42}}, {"branches": 1, "range_cm-1": [181, 196], "kinetic_energy_percent": {"Te": 74, "Cu": 26}}, {"branches": 3, "range_cm-1": [224, 228], "kinetic_energy_percent": {"Te": 48, "Ta": 41, "Cu": 10}}], "zero_point_energy_meV_per_atom": 24.5, "vibrational_free_energy_meV_per_atom": {"50 K": 23, "100 K": 18, "200 K": -7, "298 K": -43, "600 K": -197, "1000 K": -462}, "vibrational_entropy_J_per_K_mol_atoms": {"50 K": 6.1, "100 K": 16.0, "200 K": 30.5, "298 K": 39.8, "600 K": 56.9, "1000 K": 69.6}, "isochoric_heat_capacity_J_per_K_mol_atoms": {"50 K": 10.0, "100 K": 18.3, "200 K": 22.9, "298 K": 24.0, "600 K": 24.7, "1000 K": 24.9}, "isochoric_specific_heat_at_298_K_J_per_g_K": 0.217, "mean_on_site_force_constant_N_per_m": {"Cu": 80, "Ta": 285, "Te": 142}, "rms_displacement_along_one_axis_at_298_K_Å": {"Cu": 0.116, "Ta": 0.084, "Te": 0.101}, "rms_displacement_along_one_axis_at_0_K_Å": {"Cu": 0.049, "Ta": 0.031, "Te": 0.038}}, "ground_state": {"method": "r²SCAN+rVV10", "program": "dft", "energy_above_hull_meV_per_atom": 0, "magnetic_order": "none"}, "notes_on_the_results": {"notes": ["The zone's boundary is listed only where a wave doubles the cell. The softest mode there has 57% of its kinetic energy on Te, 22% on Cu and 21% on Ta, and moves the atoms mostly across the wavevector. Cu moves furthest."]}, "run_times": {"this_property": ["r²SCAN+rVV10 single point (8 atoms, 128 k-points): 14 s on 4 vCPUs (AMD EPYC).", "r²SCAN+rVV10 single point, 21 runs: from 12 s (8 atoms, 128 k-points) to 53 s (32 atoms, 32 k-points) on 16 vCPUs (AMD EPYC), summing to 9.1 min.", "r²SCAN DFPT permittivity and Born charges with their ground state (8 atoms, 5×5×5 k-mesh, further k-points of its own for the field's response): 28 s on 4 vCPUs (AMD EPYC).", "phonopy, phonon spectrum and thermal properties from given force constants (8 atoms): 2 s on 4 vCPUs (AMD EPYC).", "phonopy, phonon density of states from given force constants (8 atoms): 2 s on 4 vCPUs (AMD EPYC).", "phonopy, phonon dispersion from given force constants (8 atoms): 2 s on 4 vCPUs (AMD EPYC).", "Together these used 2.5 vCPU-hours."]}}